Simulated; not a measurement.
{"formula": "YRhBi2", "space_group": "P4/nmm", "property": "magnetic ground state among collinear orders", "method": {"name": "r²SCAN+rVV10", "program": "dft", "known_error": "On metals with no moment on V to Ni or in an f shell in our tests, it told rightly whether a magnet has a net moment or is an antiferromagnet in 4 of 7, gave moments to 7 of 18 that have no magnetic order, and made weak magnets' moments several times too large. Its competing phases and elements may have used any of our builds. Put on one zero, their energies agreed within 0.13 meV per atom in nine of ten, but about one magnetic run in fifty ended in another state."}, "notes": ["The moments are spins alone, and a site's is that within a sphere whose radius is about 0.4 of its atom's shortest bond.", "The values with spin–orbit coupling rest on a further run, with no atom moved and the spins started along c. All the others leave it out.", "The polarisation is averaged over about 0.1 eV.", "The magnetic orders were compared without spin–orbit coupling, which is strong on Rh, and can change which is lowest."], "caution": "Some of these results are doubtful; see the notes after them.", "structure": {"origin_choice": 2, "cell": {"a": 4.535, "c": 9.467}, "sites": [["Y", "2c", 0.25, 0.25, 0.2277], ["Rh", "2a", 0.75, 0.25, 0], ["Bi", "2b", 0.75, 0.25, 0.5], ["Bi", "2c", 0.25, 0.25, 0.8352]], "relaxed_in": "r²SCAN+rVV10", "starting_structure": "a calculated one from the Alexandria database"}, "values": {"magnetic_order": "ferromagnetic", "kind_of_order_is_decided_in_this_method": false, "net_moment_μB_per_formula_unit": 0.41, "magnetisation_T": 0.048, "site_moments_μB": {"Rh": 0.4}, "spin_polarisation_at_fermi_level_percent": 3, "with_spin_orbit": {"sizes_of_spin_moments_μB": {"Rh": 0.45}, "net_spin_moment_μB_per_formula_unit": 0.48}, "without_it_on_the_same_k_points": {"sizes_of_spin_moments_μB": {"Rh": 0.42}, "net_spin_moment_μB_per_formula_unit": 0.46}, "list_of_orders": [{"order": "spins opposed in none of the Rh–Rh pairs at 3.21 Å and all at 9.44 Å", "energy_meV_per_magnetic_atom": -0.8}, {"order": "parallel spins", "energy_meV_per_magnetic_atom": 0}, {"order": "spins opposed in half of the Rh–Rh pairs at 3.21 Å and all at 9.44 Å (0.2 μB on Rh)", "energy_meV_per_magnetic_atom": 3.6}, {"order": "spins opposed in half of the Rh–Rh pairs at 3.21 Å and none at 9.44 Å (0.2 μB on Rh)", "energy_meV_per_magnetic_atom": 6.1}]}, "ground_state": {"method": "r²SCAN+rVV10", "program": "dft", "energy_above_hull_meV_per_atom": 54}, "notes_on_the_results": {"notes": ["By their coarse meshes of k-points, the list's energies can be several meV off.", "The magnetic order is undecided, since the lowest states are too close to rank with confidence. One of them has opposed spins and no net moment, and the values are for another. DFT often gives a metal weak moments that the real one lacks, so this one's may not be real.", "No state is clearly lower than this one, of those found from nine collinear starts. The list's distances and energies, per Rh, are from rougher runs with fewer k-points, on the structure relaxed from parallel spins. With the two compared states relaxed and with the full k-points, the best other state lies 0.1 meV per Rh lower. That is so slight that parallel spins are shown by convention. The list leaves out the state without moments, which lies at +9.6."]}}